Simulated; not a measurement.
{"formula": "CaAuF6", "space_group": "P-1", "property": "relaxed structure and formation energy", "method": {"name": "r²SCAN", "program": "our DFT code", "known_error": "On oxides and halides in our tests, it missed measured formation enthalpies by 0.07 eV per atom and volumes by 1% on average. Its competing phases and elements may have used any of our builds. Put on one zero, their energies agreed within 0.13 meV per atom in nine of ten, but about one magnetic run in fifty ended in another state."}, "notes": ["A learned potential took the relaxation's first steps, and DFT finished it. No distortion of lower symmetry was looked for, except any that an order of spins or orbitals brings, so the crystal may be unstable against one.", "The values with spin–orbit coupling rest on a further run, with no atom moved and the spins started along c. All the others leave it out. In our tests on six compounds, our DFT code and VASP differed by 0.01 eV per atom on average in the coupling's effect on the formation energy.", "The hull is built from a list of measured and predicted phases of these elements, in the same method. Most of those were relaxed by a learned potential and then loosely by DFT, which in a few left the potential's cell as it was.", "In our tests the cohesive energies of 22 transition metals missed by 0.4 eV per atom on average, and a compound carries its elements' errors in proportion.", "A label such as F1 counts that element's sites, in the structure's order.", "The formation energy is relative to fcc Ca, fcc Au and F₂ molecules.", "Our list of phases has no other structure of this formula, so none was compared.", "Its gap is called direct or indirect in the zone of the magnetic cell, which is twice as large as the crystal's primitive cell and folds its bands.", "r²SCAN can choose the wrong magnetic order, or give one to a crystal that really has none."], "caution": "Some of these results are doubtful; see the notes after them.", "structure": {"cell": {"a": 4.226, "b": 5.304, "c": 5.633, "alpha": 96.79, "beta": 111.68, "gamma": 101.35}, "sites": [["Ca", "1a", 0, 0, 0], ["Au", "1g", 0, 0.5, 0.5], ["F", "2i", 0.0726, 0.6804, 0.2379], ["F", "2i", 0.2576, 0.2537, 0.4405], ["F", "2i", 0.3823, 0.7904, 0.8485]], "relaxed_in": "r²SCAN", "before_relaxation": {"source": "a calculated one from the Alexandria database", "space_group": "R-3", "cell": {"a": 5.386, "c": 15.26}, "sites": [["Ca", "3a", 0, 0, 0], ["Au", "3b", 0, 0, 0.5], ["F", "18f", 0.0051, 0.3072, 0.5791]]}}, "values": {"formation_energy_eV_per_atom": -2.231, "energy_above_hull_meV_per_atom": 67, "cohesive_energy_eV_per_atom": 3.58, "band_gap_eV": 1.14, "gap_is_direct": false, "least_direct_gap_eV": 1.18, "density_g_per_cm3": 5.18, "volume_Å3_per_atom": 14.06, "magnetic_order": "antiferromagnetic", "kind_of_order_is_decided_in_this_method": true, "net_moment_μB_per_formula_unit": 0.0, "formation_energy_with_spin_orbit_eV_per_atom": -2.255, "band_gap_with_spin_orbit_eV": 1.08, "dimensions_of_bonding": 3, "is_polar": false, "nearest_neighbours_Å": {"Au–F": 1.93, "Ca–F": 2.28}, "neighbours": {"Ca": "8 F at 2.28 to 2.46 Å", "Au": "6 F (4 at 1.93 and 2 at 2.19 Å)", "F1": "1 Au at 1.93 Å and 1 Ca at 2.28 Å", "F2": "1 Au at 1.93 Å and 1 Ca at 2.41 Å", "F3": "1 Au at 2.19 Å and 2 Ca at 2.40 and 2.46 Å"}, "shortest_distances_of_other_pairs_Å": {"Ca–Au": 3.63}, "lowest_mixture_of_other_formulas": [{"formula": "CaAuF7", "space_group": "P-1", "share_of_atoms": 0.562, "formation_energy_eV_per_atom": -2.109, "structure_is_from": "our own calculations"}, {"formula": "CaAu2F8", "space_group": "P4/mcc", "share_of_atoms": 0.344, "formation_energy_eV_per_atom": -2.074, "structure_is_by_analogy": true}, {"formula": "CaF2", "space_group": "Fm-3m", "share_of_atoms": 0.094, "formation_energy_eV_per_atom": -4.245, "structure_is_from": "the Materials Project"}], "energy_above_that_mixture_meV_per_atom": 67}, "notes_on_the_results": {"notes": ["The crystal's relaxation began in space group R-3 with 8 atoms in the primitive cell, and didn't keep that symmetry.", "Through its 8 F, Ca shares edges with 2 Ca and 2 Au, and corners with 4 Au. Through its 6 F, Au shares edges with 2 Ca, and corners with 4 Ca.", "The starting structure's symmetry leaves electrons in a partly filled degenerate level, so strains that split it were tried too, and led to this state.", "Without a U, the gap in r²SCAN of a compound with moments on an open d shell can be several times too narrow."]}, "run_times": {"relaxation_and_ground_state": ["The learned potential PET-MAD, first guess at the structure, which DFT may not use (8 atoms): 14 s on 4 vCPUs (AMD EPYC).", "Our DFT code, r²SCAN single point, 8 runs (8 atoms): from 6 s (245 k-points, light settings) to 16 s (400 k-points, spin-polarised, light settings) on 4 vCPUs (AMD EPYC), summing to 88 s.", "Our DFT code, r²SCAN single point, 19 runs (spin-polarised): from 6 s (8 atoms, 196 k-points, light settings) to 45 s (32 atoms, 128 k-points, light settings) on 16 vCPUs (AMD EPYC), summing to 3.8 min.", "Our DFT code, r²SCAN relaxation, 4 runs (spin-polarised): from 8 s (8 atoms, 175 k-points, 2 steps) to 59 s (8 atoms, 7×7×7 k-mesh, 21 steps) on 16 vCPUs (AMD EPYC), summing to 1.7 min.", "Our DFT code, r²SCAN single point with band energies, 3 runs (16 atoms, spin-polarised): from 9 s (30 k-points, bands at 14 k-points) to 28 s (192 k-points, bands at 119 k-points) on 16 vCPUs (AMD EPYC), summing to 62 s.", "Our DFT code, r²SCAN+SOC single point with band energies (16 atoms, 30 k-points, bands at 14 k-points): 20 s on 16 vCPUs (AMD EPYC).", "Together these used 1.9 vCPU-hours."]}}